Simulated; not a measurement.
{"material": "β-Al₀.₂₅Ga₁.₇₅O₃/β-Ga₂O₃ on β-Al₀.₇₅Ga₁.₂₅O₃(−201)", "family": "junctions of β-Ga₂O₃'s alloys", "design": {"substrate": "beta-Al0.75Ga1.25O3", "face": "-201", "first": "beta-Al0.25Ga1.75O3", "second": "beta-Ga2O3"}, "junction": "β-Al₀.₂₅Ga₁.₇₅O₃/β-Ga₂O₃ on β-Al₀.₇₅Ga₁.₂₅O₃(−201)", "structure": "β-gallia", "substrate": "β-Al₀.₇₅Ga₁.₂₅O₃", "face": "(−201)", "method": {"program": "dft", "version": "0.2.0 for most permittivities and relaxations of superlattices", "settings": "PAW at 520 eV. Each layer is relaxed in r²SCAN as a strained bulk crystal. Its band edges are those of a dielectric-dependent hybrid, which is PBE0 with its share of exact exchange set once to the inverse of the layer's electronic permittivity in r²SCAN. r²SCAN adds the shifts from a finer k-mesh and from spin–orbit coupling. The potentials at the atoms of an r²SCAN superlattice line up the two layers, whose middles are held while the interfaces relax, and the barriers are the mean of its two interfaces'."}, "check_against_measurements": {"summary": "The barrier for electrons was compared with 10 measured junctions of β-(Al,Ga)₂O₃ on β-Ga₂O₃ (Bhuiyan et al., 2020, 2021 and 2023; Wakabayashi et al., 2018), each a valence offset from photoemission plus measured gaps, with up to 52% Al, which was rounded to eighths. Its mean error was 0.07 eV in a value and 0.12 eV in a change between two junctions, but nine of the ten come from one laboratory and are uncertain by 0.15 to 0.2 eV, and four are on (100), which isn't offered here since its calculated value depends by up to 0.2 eV on where the alloy's cell is cut. The barrier for holes, on which the type of alignment rests, failed its check, and the face's effect, alloys with In or more Al, other substrates and the gaps are unchecked.", "properties": {"barrier for electrons": {"bar": "met", "least_change_taken_as_resolved": "0.2 eV"}}, "failed": {"barrier for holes": "an error in a change of 0.133 eV, against a bar of 0.06 and 0.125 for predicting no change"}}, "warnings": "An alloy is one small ordered cell, the interfaces are undoped, and the atoms don't vibrate. Whether a layer could be grown, or would relax its strain, separate or take another structure, is untested.", "definitions": "The barrier for electrons is the second layer's conduction edge less the first's, and that for holes is the first's valence edge less the second's. Of the four methods, the last is the result, and the only one that the check against measurements speaks of. The substrate only sets the lattice in the plane. Strain is positive under tension, against a lattice that in an alloy is interpolated linearly between calculated ones.", "barriers_from_the_first_layer_into_the_second_eV": {"r²SCAN": {"electrons": -0.159, "holes": 0.02}, "HSE06": {"electrons": -0.148, "holes": 0.015}, "dielectric-dependent hybrid": {"electrons": -0.176, "holes": -0.034}, "that hybrid with spin–orbit coupling": {"electrons": -0.176, "holes": -0.034}}, "calculated_alignment": "between straddling and staggered, as one barrier is under 0.1 eV", "layers": [{"material": "β-Al₀.₂₅Ga₁.₇₅O₃", "is_an_ordered_model_of_an_alloy": true, "strains_along_the_cell_vectors_in_the_plane_percent": [-0.94, -1.06], "principal_strains_in_the_plane_percent": [-1.06, -0.94], "strain_along_the_growth_percent": 0.73, "mean_bonds_A": {"Al–O": 1.934, "Ga–O": 1.985, "Ga–O in tetrahedra": 1.839}, "electronic_permittivity_r2scan": 3.65, "share_of_exact_exchange": 0.274, "orbitals_of_the_edges_r2scan": {"valence": {"O 2p": 0.986, "Ga 3d": 0.007}, "conduction": {"O 2s": 0.316, "O 2p": 0.027, "Al 3s": 0.038, "Ga 4s": 0.603, "Ga 4p": 0.016}}, "gap_eV": {"r²SCAN": 3.279, "HSE06": 4.435, "dielectric-dependent hybrid": 5.419, "that hybrid with spin–orbit coupling": 5.419}, "structure_before_relaxing_A": {"symbols": ["O", "O", "O", "O", "O", "O", "O", "O", "O", "O", "O", "O", "Al", "Ga", "Ga", "Ga", "Ga", "Ga", "Ga", "Ga"], "cell": [[14.530355, 0.0, 0.0], [0.0, 2.991, 0.0], [3.433041, 0.0, 4.699491]], "positions": [[3.258721, 0.0, 1.01979], [10.523899, 1.4955, 1.01979], [12.888116, 0.0, 1.033888], [5.622938, 1.4955, 1.033888], [8.116812, 0.0, 1.245365], [15.38199, 1.4955, 1.245365], [9.846584, 0.0, 3.454126], [2.581407, 1.4955, 3.454126], [5.075281, 0.0, 3.665603], [12.340458, 1.4955, 3.665603], [14.704675, 0.0, 3.679702], [7.439497, 1.4955, 3.679702], [4.960919, 0.0, 0.028197], [12.226097, 1.4955, 0.028197], [13.002477, 0.0, 4.671294], [5.7373, 1.4955, 4.671294], [14.544344, 0.0, 1.809304], [7.279167, 1.4955, 1.809304], [3.419052, 0.0, 2.890187], [10.68423, 1.4955, 2.890187]]}, "structure_after_relaxing_A": {"symbols": ["O", "O", "O", "O", "O", "O", "O", "O", "O", "O", "O", "O", "Al", "Ga", "Ga", "Ga", "Ga", "Ga", "Ga", "Ga"], "cell": [[14.530355, 0.0, 0.0], [0.0, 2.991, 0.0], [3.390639, 0.0, 4.70547]], "positions": [[3.308941, -0.0, 0.99464], [10.498535, 1.4955, 1.032848], [12.885753, -0.0, 1.046234], [5.592701, 1.4955, 0.979456], [8.080588, -0.0, 1.257053], [15.396512, 1.4955, 1.236427], [9.763808, -0.0, 3.50522], [2.56544, 1.4955, 3.456443], [5.082587, -0.0, 3.635779], [12.285034, 1.4955, 3.662689], [14.670715, -0.0, 3.693401], [7.450061, 1.4955, 3.704212], [4.966899, -0.0, 0.004573], [12.237154, 1.4955, 0.017706], [12.924217, -0.0, 4.705011], [5.715327, 1.4955, 4.688907], [14.52828, -0.0, 1.839965], [7.205257, 1.4955, 1.847629], [3.42854, -0.0, 2.85318], [10.623593, 1.4955, 2.893329]]}}, {"material": "β-Ga₂O₃", "is_an_ordered_model_of_an_alloy": false, "strains_along_the_cell_vectors_in_the_plane_percent": [-1.4, -1.58], "principal_strains_in_the_plane_percent": [-1.58, -1.4], "strain_along_the_growth_percent": 1.17, "mean_bonds_A": {"Ga–O": 1.984, "Ga–O in tetrahedra": 1.837}, "electronic_permittivity_r2scan": 3.75, "share_of_exact_exchange": 0.267, "orbitals_of_the_edges_r2scan": {"valence": {"O 2p": 0.987, "Ga 3d": 0.008}, "conduction": {"O 2s": 0.322, "O 2p": 0.009, "Ga 4s": 0.652, "Ga 4p": 0.017}}, "gap_eV": {"r²SCAN": 3.139, "HSE06": 4.302, "dielectric-dependent hybrid": 5.209, "that hybrid with spin–orbit coupling": 5.21}, "structure_before_relaxing_A": {"symbols": ["O", "O", "O", "O", "O", "O", "O", "O", "O", "O", "O", "O", "Ga", "Ga", "Ga", "Ga", "Ga", "Ga", "Ga", "Ga"], "cell": [[14.530355, 0.0, 0.0], [0.0, 2.991, 0.0], [3.457627, 0.0, 4.73315]], "positions": [[3.264056, 0.0, 1.027094], [10.529234, 1.4955, 1.027094], [12.893525, 0.0, 1.041293], [5.628347, 1.4955, 1.041293], [8.123327, 0.0, 1.254285], [15.388505, 1.4955, 1.254285], [9.864655, 0.0, 3.478865], [2.599477, 1.4955, 3.478865], [5.094457, 0.0, 3.691857], [12.359635, 1.4955, 3.691857], [14.723926, 0.0, 3.706056], [7.458748, 1.4955, 3.706056], [4.961067, 0.0, 0.028399], [12.226244, 1.4955, 0.028399], [13.026915, 0.0, 4.704751], [5.761738, 1.4955, 4.704751], [14.55381, 0.0, 1.822263], [7.288632, 1.4955, 1.822263], [3.434172, 0.0, 2.910887], [10.69935, 1.4955, 2.910887]]}, "structure_after_relaxing_A": {"symbols": ["O", "O", "O", "O", "O", "O", "O", "O", "O", "O", "O", "O", "Ga", "Ga", "Ga", "Ga", "Ga", "Ga", "Ga", "Ga"], "cell": [[14.530355, 0.0, 0.0], [0.0, 2.991, 0.0], [3.385148, 0.0, 4.745493]], "positions": [[3.241927, 0.0, 1.023039], [10.507105, 1.4955, 1.023039], [12.870599, 0.0, 1.058849], [5.605421, 1.4955, 1.058849], [8.100633, 0.0, 1.255758], [15.365811, 1.4955, 1.255758], [9.81487, 0.0, 3.489735], [2.549692, 1.4955, 3.489735], [5.044904, 0.0, 3.686644], [12.310082, 1.4955, 3.686644], [14.673576, 0.0, 3.722454], [7.408399, 1.4955, 3.722454], [4.978464, 0.0, 0.01005], [12.243641, 1.4955, 0.01005], [12.93704, 0.0, 4.735443], [5.671862, 1.4955, 4.735443], [14.509825, 0.0, 1.867754], [7.244648, 1.4955, 1.867754], [3.405678, 0.0, 2.877739], [10.670855, 1.4955, 2.877739]]}}], "superlattice": {"thicknesses_A": {"β-Al₀.₂₅Ga₁.₇₅O₃": 14.1, "β-Ga₂O₃": 14.2}, "atoms_held": [1, 4, 7, 10, 13, 16, 19, 22, 25, 28, 31, 34, 37, 40, 43, 46, 49, 52, 55, 58, 61, 64, 67, 70, 73, 76, 79, 82, 85, 88, 91, 94, 97, 100, 103, 106, 109, 112, 115, 118], "structure_before_relaxing_A": {"symbols": ["O", "O", "O", "O", "O", "O", "O", "O", "O", "O", "O", "O", "O", "O", "O", "O", "O", "O", "O", "O", "O", "O", "O", "O", "O", "O", "O", "O", "O", "O", "O", "O", "O", "O", "O", "O", "Al", "Al", "Al", "Ga", "Ga", "Ga", "Ga", "Ga", "Ga", "Ga", "Ga", "Ga", "Ga", "Ga", "Ga", "Ga", "Ga", "Ga", "Ga", "Ga", "Ga", "Ga", "Ga", "Ga", "O", "O", "O", "O", "O", "O", "O", "O", "O", "O", "O", "O", "O", "O", "O", "O", "O", "O", "O", "O", "O", "O", "O", "O", "O", "O", "O", "O", "O", "O", "O", "O", "O", "O", "O", "O", "Ga", "Ga", "Ga", "Ga", "Ga", "Ga", "Ga", "Ga", "Ga", "Ga", "Ga", "Ga", "Ga", "Ga", "Ga", "Ga", "Ga", "Ga", "Ga", "Ga", "Ga", "Ga", "Ga", "Ga"], "cell": [[14.530355, 0.0, 0.0], [0.0, 2.991, 0.0], [5.797006, 0.0, 28.352889]], "positions": [[3.308941, 0.0, 0.99464], [6.69958, 0.0, 5.70011], [10.090219, 0.0, 10.40558], [10.498535, 1.4955, 1.032848], [13.889174, 1.4955, 5.738318], [2.749458, 1.4955, 10.443788], [12.885753, 0.0, 1.046234], [1.746037, 0.0, 5.751704], [5.136676, 0.0, 10.457174], [5.592701, 1.4955, 0.979456], [8.98334, 1.4955, 5.684926], [12.373979, 1.4955, 10.390396], [8.080588, 0.0, 1.257053], [11.471227, 0.0, 5.962523], [14.861866, 0.0, 10.667993], [0.866157, 1.4955, 1.236427], [4.256796, 1.4955, 5.941897], [7.647435, 1.4955, 10.647367], [9.763808, 0.0, 3.50522], [13.154447, 0.0, 8.21069], [16.545086, 0.0, 12.91616], [2.56544, 1.4955, 3.456443], [5.956079, 1.4955, 8.161913], [9.346718, 1.4955, 12.867383], [5.082587, 0.0, 3.635779], [8.473226, 0.0, 8.341249], [11.863865, 0.0, 13.046719], [12.285034, 1.4955, 3.662689], [15.675673, 1.4955, 8.368159], [4.535957, 1.4955, 13.073629], [14.670715, 0.0, 3.693401], [3.530999, 0.0, 8.398871], [6.921638, 0.0, 13.104341], [7.450061, 1.4955, 3.704212], [10.8407, 1.4955, 8.409682], [14.231339, 1.4955, 13.115152], [4.966899, 0.0, 0.004573], [8.357538, 0.0, 4.710043], [11.748177, 0.0, 9.415513], [12.237154, 1.4955, 0.017706], [1.097438, 1.4955, 4.723176], [4.488077, 1.4955, 9.428646], [12.924217, 0.0, 4.705011], [16.314856, 0.0, 9.410481], [5.17514, 0.0, 14.115951], [5.715327, 1.4955, 4.688907], [9.105966, 1.4955, 9.394377], [12.496605, 1.4955, 14.099847], [14.52828, 0.0, 1.839965], [3.388564, 0.0, 6.545435], [6.779203, 0.0, 11.250905], [7.205257, 1.4955, 1.847629], [10.595896, 1.4955, 6.553099], [13.986535, 1.4955, 11.258569], [3.42854, 0.0, 2.85318], [6.819179, 0.0, 7.55865], [10.209818, 0.0, 12.26412], [10.623593, 1.4955, 2.893329], [14.014232, 1.4955, 7.598799], [2.874516, 1.4955, 12.304269], [13.413844, 0.0, 15.139449], [16.798992, 0.0, 19.884942], [5.653785, 0.0, 24.630435], [6.148667, 1.4955, 15.139449], [9.533815, 1.4955, 19.884942], [12.918963, 1.4955, 24.630435], [8.512161, 0.0, 15.175259], [11.897309, 0.0, 19.920752], [15.282457, 0.0, 24.666245], [15.777338, 1.4955, 15.175259], [4.632131, 1.4955, 19.920752], [8.017279, 1.4955, 24.666245], [3.742195, 0.0, 15.372168], [7.127343, 0.0, 20.117661], [10.512491, 0.0, 24.863154], [11.007373, 1.4955, 15.372168], [14.392521, 1.4955, 20.117661], [17.777669, 1.4955, 24.863154], [5.456432, 0.0, 17.606145], [8.84158, 0.0, 22.351638], [12.226728, 0.0, 27.097131], [12.721609, 1.4955, 17.606145], [16.106757, 1.4955, 22.351638], [19.491905, 1.4955, 27.097131], [15.216821, 0.0, 17.803054], [18.601969, 0.0, 22.548547], [7.456762, 0.0, 27.29404], [7.951644, 1.4955, 17.803054], [11.336792, 1.4955, 22.548547], [14.72194, 1.4955, 27.29404], [10.315138, 0.0, 17.838864], [13.700286, 0.0, 22.584357], [17.085434, 0.0, 27.32985], [17.580316, 1.4955, 17.838864], [6.435109, 1.4955, 22.584357], [9.820257, 1.4955, 27.32985], [15.150381, 0.0, 14.12646], [4.005174, 0.0, 18.871953], [7.390322, 0.0, 23.617446], [7.885203, 1.4955, 14.12646], [11.270351, 1.4955, 18.871953], [14.655499, 1.4955, 23.617446], [8.578602, 0.0, 18.851853], [11.96375, 0.0, 23.597346], [15.348898, 0.0, 28.342839], [15.843779, 1.4955, 18.851853], [19.228927, 1.4955, 23.597346], [8.08372, 1.4955, 28.342839], [10.151387, 0.0, 15.984164], [13.536535, 0.0, 20.729657], [16.921683, 0.0, 25.47515], [17.416565, 1.4955, 15.984164], [6.271358, 1.4955, 20.729657], [9.656506, 1.4955, 25.47515], [13.577595, 0.0, 16.994149], [16.962743, 0.0, 21.739642], [5.817536, 0.0, 26.485135], [6.312417, 1.4955, 16.994149], [9.697565, 1.4955, 21.739642], [13.082713, 1.4955, 26.485135]]}, "structure_after_relaxing_A": {"symbols": ["O", "O", "O", "O", "O", "O", "O", "O", "O", "O", "O", "O", "O", "O", "O", "O", "O", "O", "O", "O", "O", "O", "O", "O", "O", "O", "O", "O", "O", "O", "O", "O", "O", "O", "O", "O", "Al", "Al", "Al", "Ga", "Ga", "Ga", "Ga", "Ga", "Ga", "Ga", "Ga", "Ga", "Ga", "Ga", "Ga", "Ga", "Ga", "Ga", "Ga", "Ga", "Ga", "Ga", "Ga", "Ga", "O", "O", "O", "O", "O", "O", "O", "O", "O", "O", "O", "O", "O", "O", "O", "O", "O", "O", "O", "O", "O", "O", "O", "O", "O", "O", "O", "O", "O", "O", "O", "O", "O", "O", "O", "O", "Ga", "Ga", "Ga", "Ga", "Ga", "Ga", "Ga", "Ga", "Ga", "Ga", "Ga", "Ga", "Ga", "Ga", "Ga", "Ga", "Ga", "Ga", "Ga", "Ga", "Ga", "Ga", "Ga", "Ga"], "cell": [[14.530355, 0.0, 0.0], [0.0, 2.991, 0.0], [5.797006, 0.0, 28.352889]], "positions": [[3.314812, -0.0, 0.981406], [6.69958, 0.0, 5.70011], [10.087739, -0.0, 10.405082], [10.496437, 1.4955, 1.024918], [13.889174, 1.4955, 5.738318], [2.754848, 1.4955, 10.431398], [12.884392, -0.0, 1.040286], [1.746037, 0.0, 5.751704], [5.133646, 0.0, 10.460369], [5.60381, 1.4955, 0.96464], [8.98334, 1.4955, 5.684926], [12.369937, 1.4955, 10.387244], [8.083592, -0.0, 1.248413], [11.471227, 0.0, 5.962523], [14.8647, 0.0, 10.671456], [0.869713, 1.4955, 1.233593], [4.256796, 1.4955, 5.941897], [7.644344, 1.4955, 10.644153], [9.762437, -0.0, 3.501631], [13.154447, 0.0, 8.21069], [16.599696, 0.0, 12.891905], [2.566545, 1.4955, 3.452786], [5.956079, 1.4955, 8.161913], [9.339795, 1.4955, 12.865801], [5.080068, -0.0, 3.63122], [8.473226, 0.0, 8.341249], [11.840133, 0.0, 13.063852], [12.281798, 1.4955, 3.66163], [15.675673, 1.4955, 8.368159], [4.567548, 1.4955, 13.073341], [14.669989, -0.0, 3.690484], [3.530999, 0.0, 8.398871], [6.934164, 0.0, 13.104264], [7.449171, 1.4955, 3.701213], [10.8407, 1.4955, 8.409682], [14.184364, 1.4955, 13.106825], [4.977937, -0.0, -0.006788], [8.357538, 0.0, 4.710043], [11.745423, -0.0, 9.412417], [12.235551, 1.4955, 0.008614], [1.097438, 1.4955, 4.723176], [4.489953, 1.4955, 9.421984], [12.92342, -0.0, 4.701392], [16.314856, 0.0, 9.410481], [5.194252, 0.0, 14.119653], [5.713, 1.4955, 4.684113], [9.105966, 1.4955, 9.394377], [12.460815, 1.4955, 14.122184], [14.528563, -0.0, 1.833493], [3.388564, 0.0, 6.545435], [6.778859, 0.0, 11.252559], [7.211485, 1.4955, 1.842663], [10.595896, 1.4955, 6.553099], [13.981847, 1.4955, 11.250337], [3.42618, -0.0, 2.842271], [6.819179, 0.0, 7.55865], [10.201493, -0.0, 12.263111], [10.622048, 1.4955, 2.886029], [14.014232, 1.4955, 7.598799], [2.920429, 1.4955, 12.282517], [13.407438, 0.0, 15.153077], [16.798992, 0.0, 19.884942], [5.656269, 0.0, 24.630959], [6.151375, 1.4955, 15.147689], [9.533815, 1.4955, 19.884942], [12.913583, 1.4955, 24.643356], [8.51385, 0.0, 15.180909], [11.897309, 0.0, 19.920752], [15.285803, -0.0, 24.662492], [15.766792, 1.4955, 15.189732], [4.632131, 1.4955, 19.920752], [8.021691, 1.4955, 24.669395], [3.740149, 0.0, 15.381281], [7.127343, 0.0, 20.117661], [10.510026, -0.0, 24.859929], [11.003348, 1.4955, 15.375125], [14.392521, 1.4955, 20.117661], [17.780813, 1.4955, 24.866288], [5.45838, 0.0, 17.610484], [8.84158, 0.0, 22.351638], [12.173117, -0.0, 27.123375], [12.720756, 1.4955, 17.610253], [16.106757, 1.4955, 22.351638], [19.498526, 1.4955, 27.098388], [15.219437, 0.0, 17.807484], [18.601969, 0.0, 22.548547], [7.47968, -0.0, 27.277654], [7.955203, 1.4955, 17.804215], [11.336792, 1.4955, 22.548547], [14.690889, 1.4955, 27.294647], [10.315957, 0.0, 17.841908], [13.700286, 0.0, 22.584357], [17.072942, -0.0, 27.329902], [17.581159, 1.4955, 17.841967], [6.435109, 1.4955, 22.584357], [9.86644, 1.4955, 27.338266], [15.139332, 0.0, 14.137946], [4.005174, 0.0, 18.871953], [7.392914, 0.0, 23.620649], [7.887137, 1.4955, 14.135308], [11.270351, 1.4955, 18.871953], [14.65398, 1.4955, 23.623565], [8.579397, 0.0, 18.855784], [11.96375, 0.0, 23.597346], [15.330381, -0.0, 28.339828], [15.846135, 1.4955, 18.85642], [19.228927, 1.4955, 23.597346], [8.119258, 1.4955, 28.320526], [10.151234, 0.0, 15.990778], [13.536535, 0.0, 20.729657], [16.922076, -0.0, 25.47343], [17.410484, 1.4955, 15.988781], [6.271358, 1.4955, 20.729657], [9.661512, 1.4955, 25.483055], [13.579853, 0.0, 17.005129], [16.962743, 0.0, 21.739642], [5.825519, 0.0, 26.486178], [6.313968, 1.4955, 17.001873], [9.697565, 1.4955, 21.739642], [13.037275, 1.4955, 26.507506]]}}, "run_times": ["r²SCAN relaxation of a strained layer in the DFT code, 2 runs (20 atoms): 29 to 37 s each on 16 vCPUs (AMD EPYC).", "r²SCAN bands and permittivity of a strained layer in the DFT code, 2 runs (20 atoms): 46 to 106 s each on 16 vCPUs (AMD EPYC).", "r²SCAN, HSE06, dielectric-dependent hybrid and spin–orbit levels of a strained layer in the DFT code, 2 runs (20 atoms): 46 to 56 s each on 16 vCPUs (AMD EPYC).", "r²SCAN relaxation of the superlattice (120 atoms): 194 s on 16 vCPUs (AMD EPYC)."]}